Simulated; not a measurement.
{"formula": "ZrO2", "space_group": "P2_1/c", "property": "a dopant's or impurity's charge states, levels and formation energy", "of": {"defect": "Pd on Zr's site"}, "series": ["Guests on Zr's site in ZrO2 (P2_1/c)", "Pd on Zr's site in different crystals"], "results": {"r²SCAN": {"method": {"name": "r²SCAN supercell at one k-point, searched from several starting structures in PBEsol, with more supplied afterwards, corrected for its size, and set against HSE06's band edges, with the energies of the states that are stable or nearly so from a larger supercell of 144 atoms", "program": "VASP 6.6.1 for the supercells and the alignment of the band edges, and our DFT code for the host's permittivities, gap in HSE06 and competing phases, with our own scripts for the search, the relaxations and the size correction", "known_error": "As it's run here, against 33 measured levels of 4d and 5d metals on a site (21 in Si or Ge), this method was 0.18 eV off on average, or 14% of the gap (35% at worst), and mostly too high, where guessing mid-gap is 26% off. Any that it didn't find in the gap (5) count as at its edge. That passed our mark. The tests of the method as it's run here weren't blind: the calculation, and our rules for which values count, were refined after results on those cases had been seen, though nothing was fitted to them. Formation energies were checked only for 8 interstitial 3d metals in Si, and were 0.43 eV (16%) from measured ones on average, and mostly too low.", "formation_energies": "They are VASP's, all lowered by 0.05 eV, which is our DFT code's difference from it on single points at a charge of −2, each with its own elements. That is because VASP's PAW files here are lighter."}, "values": {"host_band_gap_in_HSE06_eV": 5.21, "stable_charges": [0, -1, -2, -3, -4], "further_charges_may_be_stable": true, "transition_levels": [{"charges": "0/-1", "above_valence_band_eV": 2.48, "below_conduction_band_eV": 2.72}, {"charges": "-1/-2", "above_valence_band_eV": 2.51, "below_conduction_band_eV": 2.7}, {"charges": "-2/-3", "above_valence_band_eV": 4.23, "below_conduction_band_eV": 0.97}, {"charges": "-3/-4", "above_valence_band_eV": 4.41, "below_conduction_band_eV": 0.79}], "formation_energy_with_fermi_level_at_valence_band_top_eV": {"0": 1.99, "-1": 4.47, "-2": 6.98, "-3": 11.21, "-4": 15.62}, "formation_energy_with_fermi_level_in_mid_gap_eV": 1.77, "growth_for_these_energies": {"favours_the_defect": "most", "chemical_potentials_from_elements_at_0_K_eV": {"Pd": -0.08, "Zr": -9.04}, "in_equilibrium_with": ["O₂ gas at 1000 K and 1 bar", "solid PdO from the Materials Project"]}, "unpaired_electrons": {"0": 0, "-1": 1, "-2": 0, "-3": 1, "-4": 0}, "capture_of_a_carrier": {"charge_before": -1, "captures": "electron", "zero_phonon_line_eV": 2.7, "relaxation_energy_eV": 1.85, "mean_phonon_energy_meV": null, "huang_rhys_factor": null, "classical_barrier_to_nonradiative_capture_eV": null, "emission_peak_if_radiative_eV": 0.85, "emission_width_at_300_K_eV": null}}, "bader_charges": {"method": "Bader's partition of r²SCAN's density in our DFT code, on VASP's structures and spins, in units of e. They are usually much smaller than formal charges.", "by_the_cell's_charge": {"0": {"guest": 1.53, "atom_that_it_replaces": 2.69, "nearest_neighbours": [{"element": "O", "count": 6, "mean_charge": -1.17, "in_the_perfect_crystal": -1.34}]}, "−1": {"guest": 1.32, "atom_that_it_replaces": 2.69, "nearest_neighbours": [{"element": "O", "count": 6, "mean_charge": -1.22, "in_the_perfect_crystal": -1.34}]}, "−2": {"guest": 0.93, "atom_that_it_replaces": 2.69, "nearest_neighbours": [{"element": "O", "count": 4, "mean_charge": -1.23, "in_the_perfect_crystal": -1.34}]}, "−3": {"guest": 0.62, "atom_that_it_replaces": 2.69, "nearest_neighbours": [{"element": "O", "count": 4, "mean_charge": -1.28, "in_the_perfect_crystal": -1.34}]}, "−4": {"guest": 0.1, "atom_that_it_replaces": 2.69, "nearest_neighbours": [{"element": "O", "count": 2, "mean_charge": -1.22, "in_the_perfect_crystal": -1.32}]}}}, "second_code": {"method": "Our DFT code repeated the stable states in r²SCAN as single points on VASP's structures and spins, with its own PAW files and its own energies of the elements. It then searched each for a lower electronic state, with the spin free and the atoms held. The structures, the band edges, any change in a larger supercell and any hydrogen-like estimate are taken from the first calculation, so those aren't checked.", "levels_above_valence_band": {"(0/−1)": {"VASP_eV": 2.48, "dft_eV": 2.47, "difference_as_percent_of_the_gap": -0.3}, "(−1/−2)": {"VASP_eV": 2.51, "dft_eV": 2.51, "difference_as_percent_of_the_gap": 0.0}, "(−2/−3)": {"VASP_eV": 4.23, "dft_eV": 4.19, "difference_as_percent_of_the_gap": -0.8}, "(−3/−4)": {"VASP_eV": 4.41, "dft_eV": 4.41, "difference_as_percent_of_the_gap": -0.1}}, "formation_energy_from_the_elements_in_mid_gap": {"VASP_eV": 10.78, "dft_eV": 10.73, "difference_as_percent": -0.4}, "search_by_charge": {"0": "It found no state more than 0.05 eV lower.", "−1": "It found no state more than 0.05 eV lower.", "−2": "It found no state more than 0.05 eV lower.", "−3": "It found no state more than 0.05 eV lower.", "−4": "It found no state more than 0.05 eV lower."}}, "g0w0": {"method": "Our DFT code ran G₀W₀ from r²SCAN, without spin–orbit coupling, on the host's own cell, with a k-mesh of 3×3×3, and on the defect's closed shells, with the supercell's 72 sites and one k-point. A closed shell's quasiparticle gives the level with the atoms held, and our own code corrects that for the cell's size, taking its charge as a point. VASP's energy of the relaxation that follows is added where an electron leaves, and subtracted where one arrives. A level that takes several electrons at once is the mean of its steps. These levels weren't converged in the cell's size or checked against measurements, and a d or f level can depend strongly on the functional from which G₀W₀ starts.", "host's_gap_eV": 5.5, "levels": {"(0/−1)": {"r²SCAN's_level_as_percent_of_HSE06's_gap": 48, "G₀W₀'s_level_above_its_valence_band_eV": 2.42, "as_percent_of_its_gap": 44, "steps": [{"from_charge": 0, "to_charge": -1, "G₀W₀'s_level_with_the_atoms_held_eV": 3.47, "r²SCAN's_relaxation_energy_eV": 1.05, "change_in_a_larger_supercell_eV": 0.01}]}, "(−1/−2)": {"r²SCAN's_level_as_percent_of_HSE06's_gap": 48, "G₀W₀'s_level_above_its_valence_band_eV": 2.47, "as_percent_of_its_gap": 45, "steps": [{"from_charge": -2, "to_charge": -1, "G₀W₀'s_level_with_the_atoms_held_eV": 1.18, "r²SCAN's_relaxation_energy_eV": 1.27, "change_in_a_larger_supercell_eV": 0.02}]}, "(−2/−3)": {"r²SCAN's_level_as_percent_of_HSE06's_gap": 81, "G₀W₀'s_level_above_its_valence_band_eV": 4.32, "as_percent_of_its_gap": 78, "steps": [{"from_charge": -2, "to_charge": -3, "G₀W₀'s_level_with_the_atoms_held_eV": 5.31, "r²SCAN's_relaxation_energy_eV": 0.99}]}, "(−3/−4)": {"r²SCAN's_level_as_percent_of_HSE06's_gap": 85, "G₀W₀'s_level_above_its_valence_band_eV": 4.51, "as_percent_of_its_gap": 82, "steps": [{"from_charge": -4, "to_charge": -3, "G₀W₀'s_level_with_the_atoms_held_eV": 2.89, "r²SCAN's_relaxation_energy_eV": 1.61, "change_in_a_larger_supercell_eV": 0.01}]}}}}, "HSE06": {"method": {"name": "HSE06 supercell at one k-point, with the atoms relaxed from where r²SCAN left them after a search in PBEsol, and from the structures that were supplied afterwards, and corrected for its size, with r²SCAN's changes of energy in a larger supercell of 144 atoms", "program": "Our DFT code, after the semilocal runs in VASP 6.6.1, with our own scripts for the search, the relaxations and the size correction", "known_error": "As it's run here, against 33 measured levels of 4d and 5d metals on a site (21 in Si or Ge), this method was 0.12 eV off on average, or 10% of the gap (32% at worst), and mostly too high, where guessing mid-gap is 26% off. Any that it didn't find in the gap (6) count as at its edge. That passed our mark. The tests of the method as it's run here weren't blind: the calculation, and our rules for which values count, were refined after results on those cases had been seen, though nothing was fitted to them."}, "values": {"host_band_gap_eV": 5.29, "stable_charges": [0, -1, -2, -3, -4], "further_charges_may_be_stable": true, "transition_levels": [{"charges": "0/-1", "above_valence_band_eV": 2.26, "below_conduction_band_eV": 3.03}, {"charges": "-1/-2", "above_valence_band_eV": 2.35, "below_conduction_band_eV": 2.94}, {"charges": "-2/-3", "above_valence_band_eV": 4.17, "below_conduction_band_eV": 1.11}, {"charges": "-3/-4", "above_valence_band_eV": 4.6, "below_conduction_band_eV": 0.68}], "capture_of_a_carrier": {"charge_before": -1, "captures": "electron", "zero_phonon_line_eV": 2.94, "relaxation_energy_eV": 1.89, "mean_phonon_energy_meV": null, "huang_rhys_factor": null, "classical_barrier_to_nonradiative_capture_eV": null, "emission_peak_if_radiative_eV": 1.05, "emission_width_at_300_K_eV": null}}}, "DD-RSH-CAM": {"method": {"name": "DD-RSH-CAM supercell at one k-point, with the atoms relaxed from where r²SCAN left them after a search in PBEsol, and from the structures that were supplied afterwards, and corrected for its size, with r²SCAN's changes of energy in a larger supercell of 144 atoms", "program": "Our DFT code, after the semilocal runs in VASP 6.6.1, with our own scripts for the search, the relaxations and the size correction", "known_error": "As it's run here, against 31 measured levels of 4d and 5d metals on a site (21 in Si or Ge), this method was 0.17 eV off on average, or 13% of the gap (32% at worst), and mostly too high, where guessing mid-gap is 25% off. Any that it didn't find in the gap (6) count as at its edge. That passed our mark. It gave no value for 2 more. The tests of the method as it's run here weren't blind: the calculation, and our rules for which values count, were refined after results on those cases had been seen, though nothing was fitted to them."}, "values": {"host_band_gap_eV": 6.33, "stable_charges": [0, -1, -2, -3, -4], "further_charges_may_be_stable": true, "transition_levels": [{"charges": "0/-1", "above_valence_band_eV": 2.56, "below_conduction_band_eV": 3.77}, {"charges": "-1/-2", "above_valence_band_eV": 2.93, "below_conduction_band_eV": 3.4}, {"charges": "-2/-3", "above_valence_band_eV": 4.67, "below_conduction_band_eV": 1.66}, {"charges": "-3/-4", "above_valence_band_eV": 5.54, "below_conduction_band_eV": 0.79}], "capture_of_a_carrier": {"charge_before": -1, "captures": "electron", "zero_phonon_line_eV": 3.4, "relaxation_energy_eV": 1.9, "mean_phonon_energy_meV": null, "huang_rhys_factor": null, "classical_barrier_to_nonradiative_capture_eV": null, "emission_peak_if_radiative_eV": 1.5, "emission_width_at_300_K_eV": null}}}}, "agreement": "The functionals r²SCAN, HSE06 and DD-RSH-CAM agree that this defect can turn negative (an acceptor level), and that it is stable at a charge of 0, −1, −2, −3 and −4. A level counts here however deep it is, and needn't dope the crystal. Further charges may be stable in each. Of the levels that can be compared, (0/−1) differs most: r²SCAN, HSE06 and DD-RSH-CAM put it 48%, 43% and 40% of the way up their gaps, and differ by 8% of the gap. These results aren't independent: they share the structures that were supplied, the hybrids otherwise start from r²SCAN's structures and spins, or from each other's, and try no other charge, and r²SCAN takes HSE06's band edges.", "formation_energy_from_the_elements_in_mid_gap": {"about": "The guest comes from its element at 0 K, and any atom that it replaces returns to its own, so no compound limits their chemical potentials. The Fermi level is in the middle of HSE06's gap, and each method has its own lowest charge there. The elements have r²SCAN's structures and magnetic orders in each method, but for weak moments and moves worth under 0.05 eV, and any change that r²SCAN found in a larger supercell is added in each. Unless it's noted otherwise, the r²SCAN and rev-vdW-DF2 values are VASP's, shifted by our DFT code's difference from it on single points in r²SCAN. The HSE06 value comes from the same code and supercells as its levels, with no dispersion forces. The rev-vdW-DF2 value comes from single points in VASP on r²SCAN's structures and spins, at each charge within 0.5 eV of the lowest in r²SCAN. HSE06's and rev-vdW-DF2's formation energies haven't been checked against measurements. HSE06's value rests on elemental Pd and Zr, and a hybrid is poorly suited to a metal with partly filled d bands.", "r²SCAN": {"program": "VASP, shifted towards our DFT code", "charge": -2, "energy_eV": 10.73}, "HSE06": {"program": "our DFT code", "charge": -2, "energy_eV": 10.46, "by_charge_with_fermi_level_at_valence_band_top_eV": {"0": 11.14, "−1": 13.39, "−2": 15.75, "−3": 19.92, "−4": 24.52}}, "rev-vdW-DF2": {"program": "VASP, shifted towards our DFT code", "charge": -2, "energy_eV": 10.19}, "agreement": {"on_the_sign": "they agree", "spread_eV": 0.54, "spread_as_percent_of_the_mean_size": 5}}, "explaining_quantities": {"about": "These are for the first supercell, and the charges that came out stable, except those whose energy is only an estimate. Each functional relaxes from the last one's structure, and stops once it's predicted to gain under 8 meV more (16 in r²SCAN, after its first step), so distances may be a few hundredths of an Å off its own minimum, or still the last one's. One k-point can split bonds that should be equal, by as much as 6% for a soft centre in a narrow gap, and so a splitting of that size doesn't show a real distortion. A guest's move off its site may be false too. Orbitals are Kohn–Sham ones at the supercell's one k-point, which misses the band edges, and count from that functional's own valence-band top with no correction for the cell's charge, so they aren't transition levels. The nearest atoms needn't all be bonded.", "host_band_edges_on_r²SCAN's_structure_with_the_mean_potentials_aligned": {"r²SCAN": {"valence_band_top_eV": 0.0, "conduction_band_bottom_eV": 4.15}, "HSE06": {"valence_band_top_eV": -0.7, "conduction_band_bottom_eV": 4.51}}, "host_static_permittivity_in_r²SCAN_principal_values": [16.5, 21.0, 22.8], "r²SCAN": {"moments_and_shares": "within VASP's atomic spheres", "nearest_atoms_of_the_replaced_atom_Å": {"O": [2.06, 2.07, 2.15, 2.16, 2.17, 2.26, 2.26]}, "by_charge": {"0": {"no_atom_moved_in_this_functional": true, "nearest_atoms_Å": {"O": [1.96, 1.96, 2.04, 2.05, 2.1, 2.15, 2.87]}, "guest_off_its_site_Å": 0.3, "largest_move_of_a_host_atom_Å": 0.33, "the_cell's_moment_μB": 0, "highest_filled_orbital": {"eV": -0.01, "percent_on_the_guest": 2}, "lowest_empty_orbital": {"eV": 2.12, "percent_on_the_guest": 52}}, "-1": {"no_atom_moved_in_this_functional": true, "nearest_atoms_Å": {"O": [1.97, 2.01, 2.12, 2.21, 2.22, 2.23, 2.86]}, "guest_off_its_site_Å": 0.31, "largest_move_of_a_host_atom_Å": 0.31, "the_cell's_moment_μB": 1, "moment_on_the_guest_μB": 0.64, "highest_filled_orbital": {"eV": 1.39, "percent_on_the_guest": 51}, "lowest_empty_orbital": {"eV": 2.38, "percent_on_the_guest": 55}}, "-2": {"nearest_atoms_Å": {"O": [1.97, 2.01, 2.02, 2.05, 2.98, 3.02], "Zr": [2.92]}, "guest_off_its_site_Å": 0.79, "largest_move_of_a_host_atom_Å": 0.28, "the_cell's_moment_μB": 0, "highest_filled_orbital": {"eV": 1.08, "percent_on_the_guest": 79}, "lowest_empty_orbital": {"eV": 3.52, "percent_on_the_guest": 57}}, "-3": {"nearest_atoms_Å": {"O": [2.07, 2.09, 2.14, 2.24, 3.0, 3.02], "Zr": [2.88]}, "guest_off_its_site_Å": 0.8, "largest_move_of_a_host_atom_Å": 0.29, "the_cell's_moment_μB": 1, "moment_on_the_guest_μB": 0.73, "highest_filled_orbital": {"eV": 2.79, "percent_on_the_guest": 62}, "lowest_empty_orbital": {"eV": 4.22, "percent_on_the_guest": 55}}, "-4": {"nearest_atoms_Å": {"O": [2.03, 2.04, 2.66, 2.72, 2.85], "Zr": [2.67, 2.81]}, "guest_off_its_site_Å": 1.4, "largest_move_of_a_host_atom_Å": 1.05, "the_cell's_moment_μB": 0, "highest_filled_orbital": {"eV": 2.13, "percent_on_the_guest": 69}, "lowest_empty_orbital": {"eV": 4.38, "percent_on_the_guest": 1}}}}, "HSE06": {"moments_and_shares": "Hirshfeld's and Voronoi's, in our DFT code", "nearest_atoms_of_the_replaced_atom_Å": {"O": [2.06, 2.06, 2.15, 2.15, 2.17, 2.26, 2.27]}, "by_charge": {"0": {"nearest_atoms_Å": {"O": [1.94, 1.96, 2.04, 2.05, 2.08, 2.15, 2.88]}, "guest_off_its_site_Å": 0.3, "largest_move_of_a_host_atom_Å": 0.34, "the_cell's_moment_μB": 0, "highest_filled_orbital": {"eV": -0.03, "percent_on_the_guest": 0}, "lowest_empty_orbital": {"eV": 3.35, "percent_on_the_guest": 45}}, "-1": {"nearest_atoms_Å": {"O": [1.96, 1.98, 2.12, 2.21, 2.23, 2.25, 2.86]}, "guest_off_its_site_Å": 0.3, "largest_move_of_a_host_atom_Å": 0.31, "the_cell's_moment_μB": 1, "moment_on_the_guest_μB": 0.65, "highest_filled_orbital": {"eV": 1.09, "percent_on_the_guest": 38}, "lowest_empty_orbital": {"eV": 3.66, "percent_on_the_guest": 50}}, "-2": {"nearest_atoms_Å": {"O": [1.96, 2.01, 2.02, 2.04, 2.99, 3.05], "Zr": [2.93]}, "guest_off_its_site_Å": 0.8, "largest_move_of_a_host_atom_Å": 0.29, "the_cell's_moment_μB": 0, "highest_filled_orbital": {"eV": 0.89, "percent_on_the_guest": 66}, "lowest_empty_orbital": {"eV": 4.94, "percent_on_the_guest": 47}}, "-3": {"nearest_atoms_Å": {"O": [2.08, 2.11, 2.15, 2.25, 3.01, 3.01], "Zr": [2.91]}, "guest_off_its_site_Å": 0.78, "largest_move_of_a_host_atom_Å": 0.29, "the_cell's_moment_μB": 1, "moment_on_the_guest_μB": 0.74, "highest_filled_orbital": {"eV": 2.63, "percent_on_the_guest": 53}, "lowest_empty_orbital": {"eV": 5.49, "percent_on_the_guest": 1}}, "-4": {"nearest_atoms_Å": {"O": [2.02, 2.03, 2.72, 2.73, 2.82], "Zr": [2.66, 2.81]}, "guest_off_its_site_Å": 1.42, "largest_move_of_a_host_atom_Å": 1.02, "the_cell's_moment_μB": 0, "highest_filled_orbital": {"eV": 2.36, "percent_on_the_guest": 59}, "lowest_empty_orbital": {"eV": 5.51, "percent_on_the_guest": 1}}}}, "DD-RSH-CAM": {"moments_and_shares": "Hirshfeld's and Voronoi's, in our DFT code", "nearest_atoms_of_the_replaced_atom_Å": {"O": [2.05, 2.07, 2.14, 2.14, 2.16, 2.27, 2.29]}, "by_charge": {"0": {"nearest_atoms_Å": {"O": [1.91, 1.94, 2.03, 2.03, 2.06, 2.15, 2.91]}, "guest_off_its_site_Å": 0.31, "largest_move_of_a_host_atom_Å": 0.36, "the_cell's_moment_μB": 0, "highest_filled_orbital": {"eV": -0.04, "percent_on_the_guest": 0}, "lowest_empty_orbital": {"eV": 4.49, "percent_on_the_guest": 45}}, "-1": {"nearest_atoms_Å": {"O": [1.96, 1.97, 2.1, 2.21, 2.24, 2.26, 2.88]}, "guest_off_its_site_Å": 0.32, "largest_move_of_a_host_atom_Å": 0.32, "the_cell's_moment_μB": 1, "moment_on_the_guest_μB": 0.71, "highest_filled_orbital": {"eV": 0.77, "percent_on_the_guest": 31}, "lowest_empty_orbital": {"eV": 4.69, "percent_on_the_guest": 50}}, "-2": {"nearest_atoms_Å": {"O": [1.96, 2.01, 2.02, 2.03, 2.99, 3.09], "Zr": [2.95]}, "guest_off_its_site_Å": 0.8, "largest_move_of_a_host_atom_Å": 0.31, "the_cell's_moment_μB": 0, "highest_filled_orbital": {"eV": 0.76, "percent_on_the_guest": 63}, "lowest_empty_orbital": {"eV": 6.16, "percent_on_the_guest": 45}}, "-3": {"nearest_atoms_Å": {"O": [2.1, 2.13, 2.17, 2.27, 2.96, 3.0], "Zr": [2.98]}, "guest_off_its_site_Å": 0.73, "largest_move_of_a_host_atom_Å": 0.3, "the_cell's_moment_μB": 1, "moment_on_the_guest_μB": 0.8, "highest_filled_orbital": {"eV": 2.3, "percent_on_the_guest": 50}, "lowest_empty_orbital": {"eV": 6.53, "percent_on_the_guest": 0}}, "-4": {"nearest_atoms_Å": {"O": [2.02, 2.03, 2.71, 2.75, 2.81], "Zr": [2.64, 2.81]}, "guest_off_its_site_Å": 1.4, "largest_move_of_a_host_atom_Å": 0.99, "the_cell's_moment_μB": 0, "highest_filled_orbital": {"eV": 2.62, "percent_on_the_guest": 60}, "lowest_empty_orbital": {"eV": 6.54, "percent_on_the_guest": 2}}}}}, "structure": {"host": {"relaxed_in": "r²SCAN", "relaxed_by": "our DFT code", "cell": {"a": 5.153, "b": 5.225, "c": 5.33, "beta": 99.41}, "sites": [["Zr", "4e", 0.2239, 0.0421, 0.2903], ["O", "4e", 0.0504, 0.7427, 0.5221], ["O", "4e", 0.4311, 0.167, 0.6554]], "starting_structure": "a measured one from the Crystallography Open Database"}, "defect_in_r²SCAN": {"supercell_vectors_Å": [[6.014, -5.225, -5.27], [6.014, 5.225, -5.27], [3.43, 0.0, 10.51]], "the_16_nearest_atoms_from_the_guest_by_charge_Å": {"0": [["O", 0.7, 0.78, 1.66], ["O", 1.71, -0.97, 0.03], ["O", -1.09, -1.43, 0.97], ["O", 0.99, 1.54, -0.93], ["O", -1.61, 1.17, 0.66], ["O", -0.75, -1.2, -1.62], ["O", -1.4, 1.36, -2.11], ["Zr", 2.47, -0.34, 1.96], ["Zr", -0.53, 2.31, 2.35], ["Zr", -2.29, -2.44, -0.7], ["Zr", -2.78, -0.34, 1.97], ["O", 1.22, -1.83, 2.66], ["Zr", -2.29, 2.7, -0.72], ["O", -3.52, -1.01, 0.09], ["Zr", 0.3, 2.25, -2.89], ["O", 3.5, 1.23, 0.72]], "-1": [["O", 1.72, -0.96, 0.02], ["O", 0.72, 0.81, 1.69], ["O", -1.63, 1.18, 0.68], ["O", -0.77, -1.26, -1.64], ["O", 1.05, 1.68, -0.99], ["O", -1.25, -1.53, 1.02], ["O", -1.39, 1.35, -2.11], ["Zr", 2.44, -0.33, 1.94], ["Zr", -0.53, 2.3, 2.34], ["Zr", -2.77, -0.33, 1.95], ["Zr", -2.31, -2.44, -0.69], ["O", 1.21, -1.82, 2.65], ["Zr", -2.28, 2.69, -0.72], ["Zr", 0.33, 2.26, -2.88], ["O", -3.55, -0.98, 0.05], ["O", 3.5, 1.24, 0.71]], "-2": [["O", 0.88, 1.76, 0.11], ["O", -1.01, -1.58, -0.72], ["O", 1.53, -0.96, 0.91], ["O", -1.47, 1.09, -0.94], ["Zr", 0.19, 2.23, -1.87], ["O", 0.44, 0.69, 2.86], ["O", -1.52, -1.66, 2.02], ["O", 1.39, 0.73, -2.64], ["O", -2.07, 1.28, 1.87], ["Zr", -2.1, -0.42, -2.32], ["O", 1.9, -1.96, -1.65], ["Zr", 2.09, -0.35, 2.88], ["Zr", 0.14, -3.04, -1.9], ["Zr", -2.48, 2.59, 0.36], ["Zr", -2.52, -2.56, 0.35], ["Zr", 2.63, -2.56, 0.31]], "-3": [["O", 0.88, 1.87, 0.12], ["O", -1.06, -1.61, -0.8], ["O", 1.61, -1.0, 1.0], ["O", -1.6, 1.22, -1.0], ["Zr", 0.2, 2.23, -1.82], ["O", -1.5, -1.63, 2.02], ["O", 0.46, 0.7, 2.9], ["O", -2.06, 1.31, 1.89], ["O", 1.41, 0.76, -2.64], ["Zr", -2.07, -0.38, -2.29], ["O", 1.92, -1.94, -1.65], ["Zr", 0.15, -3.0, -1.89], ["Zr", -2.52, -2.53, 0.34], ["Zr", 2.11, -0.35, 2.89], ["Zr", -2.47, 2.61, 0.36], ["O", -0.48, -1.5, -3.33]], "-4": [["O", 0.22, -1.63, 1.19], ["O", -0.14, 1.99, -0.41], ["O", -2.02, -1.27, -1.17], ["Zr", 1.03, -0.12, 2.46], ["O", -0.53, 1.07, 2.44], ["Zr", 1.59, -2.31, -0.1], ["O", 0.9, -1.73, -2.09], ["O", 2.33, 1.52, 1.34], ["O", 0.33, 0.99, -3.02], ["O", -2.58, 1.51, -1.43], ["O", -2.58, -1.33, 1.66], ["Zr", 1.58, 2.96, -0.1], ["O", 2.76, 1.43, -1.35], ["Zr", 2.04, -0.12, -2.7], ["O", 2.79, -1.19, 1.52], ["Zr", -0.89, 2.49, -2.26]]}}}, "notes": {"on all the methods": ["Charges from 0 to −4 were calculated, in a supercell of 72 atoms whose images lie 9.6 Å apart. There, at one mean-value k-point, away from Γ, VASP relaxed 103 defect structures with PBEsol, and then, with r²SCAN, the best at each charge that the defect held. A relaxation stops, often at its first step in the second functional, once it is predicted to gain under 4 meV more in the first or 8 meV in the second (16 after its first step), and that gain is counted. One that runs out of steps may have up to 50 meV left. The size correction (after Kumagai and Oba) uses a static permittivity of 17 to 23 by axis. Of the structures in PBEsol, 44 began from random distortions, at charges of 0, −1, −2, −3 and −4. Where PBEsol left other forms near the best there, the lowest few were relaxed in r²SCAN too. Last, ten in PBEsol began from the best structure of a nearby charge. That stage found no clearly lower state that is counted. Since the first supercell's size can decide between close structures, one more of them, at a charge of −1, was relaxed in r²SCAN in a larger one too. No clearly lower state came of that. After all that, one more structure was supplied, since other runs of ours suggested a lower state or a further stable charge. At −4 there was one from a separate search of ours for the same defect, in r²SCAN and HSE06, whose moves of the atoms were copied from a wider supercell. That one was relaxed in r²SCAN in the first supercell and, if it was sound there, in the larger one, which decides. That lowered r²SCAN's own state by 0.27 eV at −4. No such find was supplied at other charges, whose changes in the larger supercell stay as they were.", "Only the nearest neighbours are listed, so longer bonds may be left out.", "Every value leaves out spin–orbit coupling, which in r²SCAN hardly changes the host's gap.", "The host was relaxed with its symmetry kept. On a coarser k-mesh that both codes took, VASP's gap with the supercell's PAW files differs from our DFT code's in HSE06 by +0.003 eV (+0.1%), and in DD-RSH-CAM by +0.014 eV (+0.2%).", "DD-RSH-CAM's share of exact exchange comes from the electronic permittivity in r²SCAN, and wasn't made self-consistent. Fitted to the screening in the random-phase approximation on r²SCAN's bands, its inverse range is 1.47 Å⁻¹.", "The search can still miss a lower structure. In 91 settled defects of a random sample, twelve further random starting structures at each charge that they held lowered the least energy at some Fermi level by over 0.1 eV in 11, in r²SCAN's first supercell. The median of those falls was 0.4 eV (17% of the gap), and the largest 1.9 eV. Counting unstable charges too, 27 of 424 states fell by over 0.1 eV. This record's values include no such further random structures.", "To scale any error here, 0.1 eV is 1.9% of this crystal's gap in HSE06. The tests and other runs of ours that the methods' notes cite mostly used earlier builds of the programs."], "on r²SCAN": ["Aligned by the mean electrostatic potential, HSE06's valence-band top lies 0.70 eV below r²SCAN's, and its conduction-band bottom 0.36 eV above r²SCAN's, whose gap is 4.15 eV with the supercell's settings. Unless it is said below, a deep level stays put while those edges move, so its depth changes by that edge's shift.", "With r²SCAN, VASP also relaxed the states that are stable or nearly so in a larger supercell, of 144 atoms whose images lie 12.5 Å apart, and corrected them likewise. That changed their energies by +0.03 eV at 0, +0.04 eV at −1, +0.06 eV at −2, +0.05 eV at −3 and +0.07 eV at −4. The results include those changes, while the structures and the relaxation that follows a capture are the first cell's. Any other charge takes the change of the nearest one that was repeated. Counting from the valence-band top, the first cell alone gave (0/−1) at 2.48 eV; (−1/−2) at 2.49 eV; (−2/−3) at 4.24 eV; (−3/−4) at 4.40 eV.", "At a charge of −2, it has 4 O at 1.97 to 2.05 Å, where Zr had 7 O at 2.05 to 2.27 Å (of which 3 O are now 2.98 to 3.07 Å away), and lies 0.8 Å off the site. At a charge of −3, with one unpaired electron and 72% of the atoms' spin on one Pd, it has 4 O at 2.07 to 2.24 Å, where Zr had 7 O at 2.05 to 2.27 Å (of which 3 O are now 3.00 to 3.09 Å away), and lies 0.8 Å off the site. At a charge of −1, with one unpaired electron and 67% of the atoms' spin on one Pd, it has 6 O at 1.97 to 2.23 Å, where Zr had 7 O at 2.05 to 2.27 Å (of which 1 O is now 2.86 Å away), and lies 0.3 Å off the site. At a charge of 0, it has 6 O at 1.96 to 2.15 Å, where Zr had 7 O at 2.05 to 2.27 Å (of which 1 O is now 2.87 Å away), and lies 0.3 Å off the site. At a charge of −4, it has 2 O at 2.03 Å, where Zr had 7 O at 2.05 to 2.27 Å (of which 5 O are now 2.66 to 3.76 Å away), and lies 1.4 Å off the site, and one O atom has moved 1.0 Å off its site.", "At a charge of −1 the defect can capture an electron from the conduction-band bottom, which frees 2.70 eV. The atoms then move, by 11.2 amu^½ Å in mass-weighted distance, and give 1.85 eV to phonons, so the emission peaks at 0.85 eV. Of that relaxation, 0.29 eV is the correction for the cell's size, mostly for the ions' polarisation beyond it. The motion and its forces are only those within the cell. Any error in HSE06's gap passes into these energies. So this capture's relaxation probably includes a step from one well to another, which one pair of parabolas doesn't describe, and no phonon energy, Huang–Rhys factor, barrier or width is given. This isn't the light of a transition within Pd's own d or f shells, which wasn't calculated. In our tests of an earlier version of this method in GaN, emission peaks were 0.15 to 0.9 eV too low, or 4 to 26% of its gap.", "Where Pd has a partly filled d or f shell, its levels are less sure, since r²SCAN misplaces such a shell. No run was made at a positive charge, since the search stops where PBEsol shows no level of the defect's own for more holes, so such a state isn't ruled out.", "O₂ is taken as no richer than at 1000 K and 1 bar, and all else is at 0 K. With the Fermi level less than 1.72 eV below the conduction-band bottom its energy is below zero, so it would form until it had pushed the Fermi level back.", "The size correction reaches 1.7 eV in the first supercell, so the energy at a charge of −4 is less sure. The charges −1 and −3 are stable by 0.09 eV at most, which is within this method's error, so they may not all be stable. HSE06 often makes so wide a gap too narrow, by a few tenths of an eV or, in the widest, by over 2 eV, so levels may lie further from one edge or both than is given, and one just inside the true gap may be missed. The edges' error also passes into the formation energies of charged states, and of those with a shallow or localised carrier.", "The chemical potentials rest on energies at 0 K in r²SCAN, by our DFT code, of the elements, the host and any competing phases, each relaxed within its symmetry and searched for lower magnetic states in small cells. Those phases were picked from lists of known and predicted crystals by earlier calculations and learned potentials' estimates, so one may have been missed. Unmeasured cells that seem to be only the host with a little of the guest weren't counted."], "on HSE06": ["Our DFT code then relaxed the perfect cell and six of the defect's structures in HSE06, on the same lattice. The perfect cell's atoms moved by up to 0.01 Å, which gained 0.04 eV, and the defect's structures were given the same moves beforehand. The valence-band top and the gap of 5.29 eV are HSE06's by our DFT code for the crystal's own cell, whose atoms were relaxed likewise, but on a k-mesh and with its symmetry kept. That widened the gap by 0.08 eV.", "At each structure's end our DFT code searched for a lower electronic state, with the net spin free. The atoms were held in that search, so it can miss a state that is lower only once they have moved. For the states that count it found none more than 0.03 eV lower.", "Last, this hybrid relaxed the defect straight from each supplied structure. At −4 that gave the state that counts, whose gain on relaxing is from there.", "With r²SCAN, VASP also relaxed the states that are stable or nearly so in a larger supercell, of 144 atoms whose images lie 12.5 Å apart, and corrected them likewise. That changed their energies by +0.03 eV at 0, +0.04 eV at −1, +0.06 eV at −2, +0.05 eV at −3 and +0.07 eV at −4. HSE06 wasn't run in that cell, and its energies at those charges are given the same changes. Any other charge takes the change of the nearest one that was repeated.", "As the Fermi level rises through the gap, the defect's charge goes from 0 to −1, then −2, then −3, then −4. (0/−1) lies 2.26 eV above the valence-band top and 3.03 eV below the conduction-band bottom. (−1/−2) lies 2.35 eV above the valence-band top and 2.94 eV below the conduction-band bottom. (−2/−3) lies 4.17 eV above the valence-band top and 1.11 eV below the conduction-band bottom. (−3/−4) lies 4.60 eV above the valence-band top and 0.68 eV below the conduction-band bottom. No positive state was found to be stable in the gap.", "Counting from the valence-band top, the study from r²SCAN's energies, in HSE06's gap of 5.21 eV on r²SCAN's structure, has (0/−1) at 2.48 eV; (−1/−2) at 2.51 eV; (−2/−3) at 4.23 eV; (−3/−4) at 4.41 eV.", "At a charge of −2, it has 4 O at 1.96 to 2.04 Å, where Zr had 7 O at 2.05 to 2.27 Å (of which 3 O are now 2.99 to 3.08 Å away), and lies 0.8 Å off the site. At a charge of −1, with one unpaired electron and 65% of the atoms' spin on one Pd, it has 6 O at 1.96 to 2.25 Å, where Zr had 7 O at 2.05 to 2.27 Å (of which 1 O is now 2.86 Å away), and lies 0.3 Å off the site. At a charge of −3, with one unpaired electron and 73% of the atoms' spin on one Pd, it has 4 O at 2.08 to 2.25 Å, where Zr had 7 O at 2.05 to 2.27 Å (of which 3 O are now 3.01 to 3.07 Å away), and lies 0.8 Å off the site. At a charge of 0, it has 6 O at 1.94 to 2.15 Å, where Zr had 7 O at 2.05 to 2.27 Å (of which 1 O is now 2.88 Å away), and lies 0.3 Å off the site. At a charge of −4, it has 2 O at 2.03 Å, where Zr had 7 O at 2.05 to 2.27 Å (of which 5 O are now 2.72 to 3.77 Å away), and lies 1.4 Å off the site, and one O atom has moved 1.0 Å off its site.", "The defect's own relaxation in HSE06 gained 0.02 eV at 0, 0.01 eV at −1, 0.02 eV at −2, 0.03 eV at −3 and 0.39 eV at −4.", "At a charge of −1 the defect can capture an electron from the conduction-band bottom, which frees 2.94 eV. The atoms then move, by 11.3 amu^½ Å in mass-weighted distance, and give 1.89 eV to phonons, so the emission peaks at 1.05 eV. Of that relaxation, 0.30 eV is the correction for the cell's size, mostly for the ions' polarisation beyond it. The motion and its forces are only those within the cell. Any error in HSE06's gap passes into these energies. So this capture's relaxation probably includes a step from one well to another, which one pair of parabolas doesn't describe, and no phonon energy, Huang–Rhys factor, barrier or width is given. This isn't the light of a transition within Pd's own d or f shells, which wasn't calculated. This hybrid's light, as it's calculated here, wasn't checked against measurement.", "Where Pd has a partly filled d or f shell, its levels are less sure, since its starting structures and spins come mostly from semilocal functionals, and a hybrid too can misplace such a shell. No run was made at a positive charge, since the search stops where PBEsol shows no level of the defect's own for more holes, so such a state isn't ruled out.", "The charge −1 is stable by only 0.05 eV, which is within this method's error, so it may not be stable at all. HSE06 often makes so wide a gap too narrow, by a few tenths of an eV or, in the widest, by over 2 eV, so levels may lie further from one edge or both than is given, and one just inside the true gap may be missed."], "on DD-RSH-CAM": ["Our DFT code then relaxed the perfect cell and six of the defect's structures in DD-RSH-CAM, on the same lattice. The perfect cell's atoms moved by up to 0.06 Å, which gained 0.17 eV, and the defect's structures were given the same moves beforehand. The valence-band top and the gap of 6.33 eV are DD-RSH-CAM's by our DFT code for the crystal's own cell, whose atoms were relaxed likewise, but on a k-mesh and with its symmetry kept. That widened the gap by 0.17 eV. DD-RSH-CAM's share of exact exchange falls from 100% at short range to 21% at long range, which is the inverse of the crystal's electronic permittivity, and is half way between at 0.3 Å. Where a band edge is made of d levels whose shell isn't full, DD-RSH-CAM's gap can be far too wide: by 1 to 3 eV in the monoxides from MnO to NiO (Liu et al., 2020, J. Phys.: Condens. Matter 32, 015502). In our tests it is 0.7 eV too wide in TiO₂, whose shell is empty, and in LiCoO₂, whose cobalt has no moment, it is 6.5 eV where HSE06 gives 4.2.", "At each structure's end our DFT code searched for a lower electronic state, with the net spin free. The atoms were held in that search, so it can miss a state that is lower only once they have moved. For the states that count it found none more than 0.03 eV lower.", "Last, this hybrid relaxed the defect straight from each supplied structure. At −4 that gave the state that counts, whose gain on relaxing is from there.", "With r²SCAN, VASP also relaxed the states that are stable or nearly so in a larger supercell, of 144 atoms whose images lie 12.5 Å apart, and corrected them likewise. That changed their energies by +0.03 eV at 0, +0.04 eV at −1, +0.06 eV at −2, +0.05 eV at −3 and +0.07 eV at −4. DD-RSH-CAM wasn't run in that cell, and its energies at those charges are given the same changes. Any other charge takes the change of the nearest one that was repeated.", "As the Fermi level rises through the gap, the defect's charge goes from 0 to −1, then −2, then −3, then −4. (0/−1) lies 2.56 eV above the valence-band top and 3.77 eV below the conduction-band bottom. (−1/−2) lies 2.93 eV above the valence-band top and 3.40 eV below the conduction-band bottom. (−2/−3) lies 4.67 eV above the valence-band top and 1.66 eV below the conduction-band bottom. (−3/−4) lies 5.54 eV above the valence-band top and 0.79 eV below the conduction-band bottom. No positive state was found to be stable in the gap.", "Counting from the valence-band top, the study from r²SCAN's energies, in HSE06's gap of 5.2 eV, has (0/−1) at 2.48 eV; (−1/−2) at 2.51 eV; (−2/−3) at 4.23 eV; (−3/−4) at 4.41 eV. That puts (0/−1) 2.72 eV, (−1/−2) 2.70 eV, (−2/−3) 0.97 eV and (−3/−4) 0.80 eV below HSE06's conduction-band bottom.", "At a charge of −2, it has 4 O at 1.96 to 2.03 Å, where Zr had 7 O at 2.05 to 2.30 Å (of which 3 O are now 2.99 to 3.09 Å away), and lies 0.8 Å off the site. At a charge of −1, with one unpaired electron and 71% of the atoms' spin on one Pd, it has 6 O at 1.96 to 2.26 Å, where Zr had 7 O at 2.05 to 2.30 Å (of which 1 O is now 2.88 Å away), and lies 0.3 Å off the site. At a charge of −3, with one unpaired electron and 77% of the atoms' spin on one Pd, it has 4 O at 2.10 to 2.27 Å, where Zr had 7 O at 2.05 to 2.30 Å (of which 3 O are now 2.96 to 3.04 Å away), and lies 0.7 Å off the site. At a charge of 0, it has 6 O at 1.91 to 2.15 Å, where Zr had 7 O at 2.05 to 2.30 Å (of which 1 O is now 2.91 Å away), and lies 0.3 Å off the site. At a charge of −4, it has 2 O at 2.02 Å, where Zr had 7 O at 2.05 to 2.30 Å (of which 5 O are now 2.71 to 3.75 Å away), and lies 1.4 Å off the site, and one O atom has moved 1.0 Å off its site.", "The defect's own relaxation in DD-RSH-CAM gained 0.04 eV at 0, 0.02 eV at −1, 0.05 eV at −2, 0.10 eV at −3 and 0.47 eV at −4.", "At a charge of −1 the defect can capture an electron from the conduction-band bottom, which frees 3.40 eV. The atoms then move, by 11.4 amu^½ Å in mass-weighted distance, and give 1.90 eV to phonons, so the emission peaks at 1.50 eV. Of that relaxation, 0.32 eV is the correction for the cell's size, mostly for the ions' polarisation beyond it. The motion and its forces are only those within the cell. Any error in DD-RSH-CAM's gap passes into these energies. So this capture's relaxation probably includes a step from one well to another, which one pair of parabolas doesn't describe, and no phonon energy, Huang–Rhys factor, barrier or width is given. This isn't the light of a transition within Pd's own d or f shells, which wasn't calculated. This hybrid's light, as it's calculated here, wasn't checked against measurement.", "Where Pd has a partly filled d or f shell, its levels are less sure, since its starting structures and spins come mostly from semilocal functionals, and a hybrid too can misplace such a shell. No run was made at a positive charge, since the search stops where PBEsol shows no level of the defect's own for more holes, so such a state isn't ruled out."]}, "run_times": ["HSE06 single point, with a search for lower states, in our DFT code (72 atoms): 295 s on 8 vCPUs (AMD EPYC).", "HSE06 relaxation, with a search for lower states, in our DFT code, 2 runs (72 atoms): 188 to 1,342 s each on 8 vCPUs (AMD EPYC).", "HSE06 band edges of the host in our DFT code (12 atoms): 12 s on 16 vCPUs (AMD EPYC).", "HSE06 relaxation of the host's own cell in our DFT code (12 atoms): 41 s on 8 vCPUs (AMD EPYC).", "HSE06 band edges of the host in our DFT code (12 atoms): 31 s on 8 vCPUs (Intel Xeon).", "HSE06 relaxation, with a search for lower states, in our DFT code, 5 runs (72 atoms): 16 to 18 s each on one H200.", "DD-RSH-CAM single point, with a search for lower states, in our DFT code (72 atoms): 439 s on 8 vCPUs (AMD EPYC).", "DD-RSH-CAM relaxation, with a search for lower states, in our DFT code, 2 runs (72 atoms): 479 to 851 s each on 8 vCPUs (AMD EPYC).", "DD-RSH-CAM band edges of the host in our DFT code (12 atoms): 20 s on 16 vCPUs (AMD EPYC).", "DD-RSH-CAM relaxation of the host's own cell in our DFT code (12 atoms): 230 s on 8 vCPUs (Intel Xeon).", "DD-RSH-CAM band edges of the host in our DFT code (12 atoms): 51 s on 8 vCPUs (AMD EPYC).", "DD-RSH-CAM relaxation, with a search for lower states, in our DFT code, 5 runs (72 atoms): 27 to 46 s each on one H200.", "HSE06 single point, with a search for lower states, in our DFT code (72 atoms): 13 s on one H200.", "DD-RSH-CAM single point, with a search for lower states, in our DFT code (72 atoms): 17 s on one H200.", "HSE06 single point of a reference in our DFT code, 2 runs (1 to 2 atoms): 21 to 41 s each on 8 vCPUs (AMD EPYC).", "r²SCAN single point, with a search for lower states, in our DFT code, 6 runs (72 atoms): 36 to 145 s each on 8 vCPUs (AMD EPYC, Intel Xeon).", "r²SCAN single point of a reference in our DFT code, 2 runs (1 to 2 atoms): 3 to 8 s each on 8 vCPUs (AMD EPYC).", "G₀W₀ of the host in our DFT code (12 atoms): 22 s on 16 vCPUs (AMD EPYC).", "G₀W₀ of a doped supercell in our DFT code, 3 runs (72 atoms): 44 to 91 s each on 16 vCPUs (AMD EPYC, Intel Xeon)."]}